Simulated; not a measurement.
{"formula": "CrPd2Pt8", "space_group": "C2/m", "property": "altermagnetism and spin splitting", "method": {"name": "r²SCAN", "program": "dft", "known_error": "Its classing of a given order agreed with a second analysis for all 137 antiferromagnets in our tests, so it is as sure as the calculated order and structure."}, "notes": ["The values leave out spin–orbit coupling.", "The remaining notes are on the crystal's structure and ground state.", "r²SCAN puts the magnetic metals Cr, Fe and Co too low in energy beside many of their compounds, so one that has been made can seem unstable, most of all where that element is among its competing phases.", "r²SCAN can give a metal moments that are too large, or that the real one lacks, and can choose the wrong order."], "values": {"is_altermagnet": false, "largest_spin_moment_within_a_sphere_μB": 2.89}, "structure": {"cell": {"a": 14.177, "b": 3.893, "c": 6.222, "beta": 105.56}, "sites": [["Cr", "2a", 0, 0, 0], ["Pd", "4i", 0.2752, 0, 0.3671], ["Pt", "4i", 0.0892, 0, 0.4378], ["Pt", "4i", 0.1801, 0, 0.9107], ["Pt", "4i", 0.368, 0, 0.8277], ["Pt", "4i", 0.4541, 0, 0.2745]], "relaxed_in": "r²SCAN", "starting_structure": "a calculated one from the Alexandria database"}, "ground_state": {"method": "r²SCAN", "program": "dft", "energy_above_hull_meV_per_atom": 9, "magnetic_order": "antiferromagnetic"}, "notes_on_the_results": {"notes": ["In the calculated order, spins are parallel out to 3.89 Å, and opposed in all of the Cr–Cr pairs at 6.22 Å and in all at 7.35 Å. The real crystal's pattern can be another.", "It isn't an altermagnet, since a translation takes one spin's atoms to the other's, which makes the two spins' bands the same at every k-point. None of the orders that were searched is one."]}}